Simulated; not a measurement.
{"subject": "Segregation of Au to the coincidence interface of Mo(110) with Al-terminated α-Al2O3(0001)", "series": ["Guests at the coincidence interface of Mo(110) with Al-terminated α-Al2O3(0001), in which the guest changes", "Au at the interfaces of Mo (bcc), in which the other material or the faces that meet changes"], "method": "Plane-wave PAW r²SCAN, at a cutoff of 540 eV, with no spin–orbit coupling, zero-point energy or entropy. The periodic cell has 150 sites and one guest for every 0.77 nm² of the interface, 8.2 Å from its images. Its size is fixed, and its second interface, whose atoms are held, is 13.8 Å away across the Mo. The learned potential PET-MAD proposed forms at the interface from 34 starts. r²SCAN relaxed 7 of those forms, mostly the likeliest to be lowest. The perfect crystal, in a cell of 128 sites, was searched likewise. The starts had the guest both on sites and in holes, and an atom that it replaces goes to the perfect crystal. A guest beside a vacancy wasn't tried, and a large one may lie lower there. Nor was it tried on the sites of the Al2O3 or inside that, where it may lie lower. Relaxations ran to 0.015 eV/Å, looser than the program's default, on 5 k-points with a Gaussian smearing of 0.25 eV. Each energy is a single point on 31 k-points, at a smearing of 0.15 eV, with a search for lower electronic states, extrapolated to no smearing. In those the program solves a few k-points and interpolates to the rest, which isn't its default, and the search's trials take a coarser mesh. The other cells' meshes are about as dense. The other methods are such single points on r²SCAN's lowest structures, scaled to their own volume of Mo: PBEsol (510 eV, lengths × 0.9932) and RPBE (510 eV, lengths × 1.008). Neighbours are an element's atoms up to 1.25 times as far as its nearest. A segregation energy is a form's energy less that of the guest's lowest form in the perfect crystal, so a negative one means that the interface binds it. Whether the guest would dissolve or precipitate isn't tested.", "known_errors": "In our tests on 6 cases at interfaces, twice the area moved the lowest segregation energy by 0.04 eV on average (8% of the mean size, and at most 0.11 eV), and the change in the work of separation by 0.07 eV on average (8% of the mean size, and at most 0.18 eV). Harder searches on other potentials found a form over 0.05 eV lower, in the bulk or at the interface, in none of 20 random cases, and on the faces in 4 of 20. None of those tests had a compound wire or SiO2. ", "lab_check": "Too few measurements could be compared to pass or fail our segregation energies at interfaces. Against the only one, a loosely measured enthalpy at Al's interface with Al₂O₃, r²SCAN bound the guest too weakly, by 57% of the measured size.", "clean_interface": {"method": "r²SCAN", "surface_cells_of_wire_and_partner": [11, 4], "angle_between_their_shortest_lattice_vectors_deg": 7.1, "wire_strain_percent": 0, "partner_principal_strains_percent": [2.4, -3.9], "wire_thickness_A": 13.8, "partner_thickness_A": 10.2, "wire_atoms_in_a_full_layer": 11, "wire_atoms_added_at_the_interface": 4, "wires_outer_layers": [{"atoms": 4, "spacing_from_the_partners_first_layer_A": 0.72}, {"atoms": 11, "spacing_from_the_partners_first_layer_A": 2.68}], "pairs_across_the_interface": {"Mo-Al": {"shortest_A": 2.71, "within_3.3_A": {"pairs_per_nm2": 31.1, "mean_A": 3.03}}, "Mo-O": {"shortest_A": 1.98, "within_2.64_A": {"pairs_per_nm2": 14.2, "mean_A": 2.2}}}, "work_of_separation_J_m2": 2.13, "parted_face": "The faces keep the interface's own arrangement or number of atoms, so they aren't both perfect.", "work_of_adhesion_against_a_perfect_face_J_m2": 1.45, "work_of_parting_one_layer_within_the_wire_J_m2": 5.92, "found_by": "learned potentials' searches over translations and the number of the wire's atoms, with the lowest forms relaxed in r²SCAN. The orientation and termination were chosen, and the interface was kept sharp.", "works_between_the_materials": "They're of this form in a slab with the oxide's far face bare, since a second interface raises them."}, "in_the_perfect_crystal": [{"form": "in place of Mo", "r²SCAN": {"site_without_the_guest": {"neighbours": "14 Mo at a mean 2.91 Å", "Voronoi_volume_A3": 15.6}, "guest_to_neighbours_A": {"Mo": [2.8, 2.8, 2.8, 2.8, 2.8, 2.8, 2.8, 2.8, 3.11, 3.11, 3.11, 3.11, 3.11, 3.11]}, "guest_Voronoi_volume_A3": 16.3, "largest_move_of_the_host_A": 0.07, "guest_Bader_charge_e": -1.15}}], "at_the_interface": [{"form": "in place of Mo, 1.6 Å from the plane", "such_places_per_nm2": 1.3, "r²SCAN": {"site_without_the_guest": {"neighbours": "10 Mo at a mean 2.88 Å, 2 Al at a mean 3.09 Å and 1 O at a mean 3.49 Å", "Voronoi_volume_A3": 17.3}, "guest_to_neighbours_A": {"Al": [2.72, 3.01], "Mo": [2.79, 2.81, 2.84, 2.84, 2.94, 2.95, 3.0, 3.11, 3.28, 3.33], "O": [3.24]}, "guest_Voronoi_volume_A3": 18.4, "largest_move_of_the_host_A": 0.1, "guest_Bader_charge_e": -1.4, "segregation_energy_eV": -1.61}}, {"form": "in place of Mo, 1.6 Å from the plane", "such_places_per_nm2": 1.3, "r²SCAN": {"site_without_the_guest": {"neighbours": "11 Mo at a mean 2.89 Å and 1 Al at a mean 2.91 Å", "Voronoi_volume_A3": 17.1}, "guest_off_that_site_A": 0.36, "guest_to_neighbours_A": {"Al": [2.6], "Mo": [2.76, 2.76, 2.82, 2.82, 2.97, 3.01, 3.05, 3.07, 3.12, 3.36, 3.43], "O": [3.47, 3.61, 3.85, 4.24]}, "guest_Voronoi_volume_A3": 18.4, "largest_move_of_the_host_A": 0.13, "guest_Bader_charge_e": -1.43, "segregation_energy_eV": -1.54}}, {"form": "in place of Mo, 1.6 Å from the plane", "such_places_per_nm2": 1.3, "r²SCAN": {"site_without_the_guest": {"neighbours": "11 Mo at a mean 2.89 Å and 1 Al at a mean 3.07 Å", "Voronoi_volume_A3": 17.7}, "guest_off_that_site_A": 0.33, "guest_to_neighbours_A": {"Al": [2.74], "Mo": [2.79, 2.82, 2.83, 2.84, 2.89, 2.96, 2.98, 2.99, 3.16, 3.34, 3.35], "O": [3.43, 3.75, 3.79]}, "guest_Voronoi_volume_A3": 18.8, "largest_move_of_the_host_A": 0.12, "guest_Bader_charge_e": -1.25, "segregation_energy_eV": -1.46}}, {"form": "in place of Mo, 1.0 Å from the plane", "such_places_per_nm2": 1.3, "r²SCAN": {"site_without_the_guest": {"neighbours": "10 Mo at a mean 2.85 Å and 2 Al at a mean 3.24 Å", "Voronoi_volume_A3": 17.1}, "guest_off_that_site_A": 0.61, "guest_to_neighbours_A": {"Mo": [2.68, 2.69, 2.7, 2.82, 2.86, 3.01, 3.03], "Al": [2.71, 3.09], "O": [3.24, 3.41, 3.7, 3.75]}, "guest_Voronoi_volume_A3": 18.1, "largest_move_of_the_host_A": 0.2, "guest_Bader_charge_e": -1.42, "segregation_energy_eV": -1.02}}, {"form": "in place of Mo, 1.6 Å from the plane (the roomiest site)", "such_places_per_nm2": 1.3, "r²SCAN": {"site_without_the_guest": {"neighbours": "11 Mo at a mean 2.89 Å, 1 Al at a mean 3.18 Å and 4 O at a mean 4.09 Å", "Voronoi_volume_A3": 17.9}, "guest_off_that_site_A": 0.57, "guest_to_neighbours_A": {"Mo": [2.73, 2.75, 2.76, 2.86, 2.89, 2.92, 3.07, 3.35], "Al": [2.76], "O": [3.25, 3.52, 3.77, 3.99]}, "guest_Voronoi_volume_A3": 19.2, "largest_move_of_the_host_A": 0.13, "guest_Bader_charge_e": -1.21, "segregation_energy_eV": -0.99}}, {"form": "interstitial, on the plane", "such_places_per_nm2": 1.3, "r²SCAN": {"nearest_site_of_the_clean_cell_A": 1.98, "guest_to_neighbours_A": {"O": [2.19], "Al": [2.49, 2.82, 3.12], "Mo": [2.51, 2.64, 2.78, 2.92, 2.93, 2.93]}, "guest_Voronoi_volume_A3": 15.2, "largest_move_of_the_host_A": 0.33, "guest_Bader_charge_e": -1.15, "segregation_energy_eV": -0.96}}, {"form": "in place of Mo, 0.3 Å from the plane, towards the Al2O3 (the tightest site)", "such_places_per_nm2": 1.3, "r²SCAN": {"site_without_the_guest": {"neighbours": "3 O at a mean 2.22 Å, 6 Mo at a mean 2.71 Å and 4 Al at a mean 2.88 Å", "Voronoi_volume_A3": 12.4}, "guest_off_that_site_A": 0.39, "guest_to_neighbours_A": {"O": [2.39, 2.45, 2.87], "Mo": [2.54, 2.58, 2.74, 2.76, 2.83, 2.94], "Al": [2.61, 2.85, 2.94]}, "guest_Voronoi_volume_A3": 14.3, "largest_move_of_the_host_A": 0.35, "guest_Bader_charge_e": -0.95, "segregation_energy_eV": -0.08}}], "lowest_form": {"segregation_energy_eV": {"r²SCAN": -1.61, "PBEsol": -1.48, "RPBE": -1.52}, "agreement": "The methods agree on the sign. In r²SCAN, PBEsol and RPBE the interface binds the guest. They span 0.13 eV, or 8% of the largest."}, "cohesion": {"method": "The cell is parted between its two materials by 13 Å of vacuum, with a dipole correction, and relaxed. The change in the work of separation is the guest's energy on the faces less that in its lowest form at the interface (Rice and Wang's measure), so a positive one strengthens it and a negative one embrittles it. This is ideal brittle parting, with no plasticity, and it matters only as far as the guest gathers there. r²SCAN relaxed 4 of the potential's forms on the faces. The two materials stay joined at the cell's second interface.", "lab_check": "This sort missed its lab check, of the sign of a guest's effect on adhesion. With the guest in the lowest form that counted on either face, r²SCAN (in some cases r²SCAN+rVV10) had the right sign in 12 of 13 cases where it lowers a measured adhesion, and in 6 of 11 where it raises one (3 of 11 before we found values on oxides' faces unsound, and stopped counting them). With the guest kept on the wire's face those were 9 of 13 and 9 of 11. Most of the measurements are loose, and a bare face can be far more reactive than a real one.", "with_the_guest_on_the_face_of_the_wire": {"form": "in place of Mo, in the outermost plane of the face of Mo, which is only of adatoms", "r²SCAN": {"site_without_the_guest": {"neighbours": "4 Mo at a mean 2.57 Å"}, "guest_to_neighbours_A": {"Mo": [2.67, 2.71, 2.82, 2.92, 3.13]}, "largest_move_of_the_host_A": 0.23, "guest_Bader_charge_e": -0.73, "change_in_work_function_eV": 0.26, "segregation_energy_eV": -2.62}, "change_in_work_of_separation_eV_per_guest": {"r²SCAN": -1.0, "PBEsol": -1.02, "RPBE": -1.13}, "at_this_coverage": {"r²SCAN": {"J_m2": -0.21, "percent_of_the_clean_work": -9.7}}, "agreement": "The methods agree on the sign. In r²SCAN, PBEsol and RPBE it lowers the work of this parting, which may not be the easiest. They span 0.13 eV, or 12% of the largest."}, "with_the_guest_on_the_face_of_the_other_material": "No value is given. In this cell a guest there can trade electrons with the wire, through the second interface, which it couldn't once they were parted. "}, "structure": {"about": "The lowest form at the interface, relaxed in r²SCAN, in Å, from the guest outwards. The interface is normal to z.", "cell": [[6.367, 5.145, 0.0], [-5.457, 7.718, 0.0], [0.177, 0.092, 24.071]], "atoms": "Au 0.00 0.00 0.00; Al 0.77 1.38 2.21; Mo 2.79 0.01 -0.19; Mo -2.80 0.05 -0.24; Mo 0.95 -2.67 -0.20; Mo -0.95 2.67 -0.18; Mo -0.92 -1.24 -2.51; Mo 0.91 1.30 -2.49; Mo -1.71 -2.45 -0.27; Al -0.53 -1.59 2.50; Mo 1.78 2.55 -0.25; O 0.12 -0.06 3.24; Mo 1.78 -1.25 -2.45; Mo -1.80 1.31 -2.48; O -0.27 2.51 3.27; O 2.23 1.35 3.26; O -2.40 0.76 3.36; Mo -3.64 -1.26 1.70; Mo 3.70 1.45 1.67; O 2.39 -1.28 3.40; O -2.19 -1.91 3.24; Mo 0.05 4.00 1.74; Mo 3.65 -2.54 -0.24; Mo -3.65 2.59 -0.22; O 0.26 -2.99 3.38; Mo 0.01 -3.82 -2.46; Al -0.92 1.08 4.32; Mo -3.64 -1.25 -2.45; Mo 3.62 1.32 -2.46; Mo -0.01 3.88 -2.46; Mo -0.05 -4.27 1.72; Al -3.12 2.19 2.62; Mo 0.00 0.03 -4.70; Al 3.86 -1.18 2.49; Al 1.59 -0.08 4.59; Mo -0.95 -5.15 -0.32; Mo 0.89 5.19 -0.27; Mo 4.52 -1.26 -2.47; Mo 2.72 -3.83 -2.46; Mo -4.56 1.31 -2.48; Mo 0.92 -2.53 -4.68; Al 1.88 -2.78 4.26; Mo 2.72 0.03 -4.69; Mo -2.74 0.04 -4.69; Mo -0.93 2.60 -4.68; Al -3.04 -0.59 4.61; Mo -1.83 -2.54 -4.69; O -2.58 3.68 3.41; Mo 1.81 2.60 -4.69; O 0.56 1.25 5.50; O -1.44 -0.33 5.48; O 4.63 0.45 3.26; O 1.00 -1.59 5.48; O 1.88 4.46 3.39; Al 3.61 1.77 4.38; Al -1.18 3.83 4.62; O -1.70 2.26 5.53; O -4.83 2.12 3.31; O -0.57 5.30 3.29; O 3.11 0.36 5.52; Mo 3.63 -2.55 -4.68; Al -0.25 -4.48 4.67; Mo -3.65 2.60 -4.68; O -1.30 -3.22 5.51; Al -0.58 -1.68 6.38; O 2.81 2.96 5.49; O -4.03 0.67 5.54; O 0.37 4.22 5.51; O 3.29 -2.60 5.54; Mo -0.92 -5.11 -4.70; O 1.29 -4.15 5.54; Mo 0.90 5.17 -4.69; Al -0.83 1.07 6.91; Al 1.22 2.81 6.37; Mo 0.90 1.33 -6.90; Mo -0.91 -1.26 -6.92; Al 0.93 5.70 4.26; Mo 1.81 -1.26 -6.92; Mo -1.82 1.32 -6.91; Al -3.31 2.18 6.42; Al 3.96 -1.05 6.38; Al 1.90 -2.80 6.89; O 0.03 -0.32 7.70; O 5.53 -0.90 5.45; Mo -0.01 -3.82 -6.91; Mo 3.63 1.32 -6.92; Mo -3.65 -1.25 -6.93; Mo 0.00 3.90 -6.92; Al 3.72 1.71 6.95; O -0.15 2.60 7.71; O -1.98 -1.88 7.68; O -2.45 0.94 7.72; O 2.10 1.61 7.71; O 2.57 -1.25 7.66; O 0.28 -2.90 7.69; Mo 2.72 -3.82 -6.92; Mo 4.55 -1.26 -6.91; Mo -4.55 1.32 -6.91; Al 1.57 0.01 8.71; O -2.71 3.50 7.70; Al 0.99 5.55 6.90; O 4.59 0.29 7.67; O 1.83 4.17 7.73; Al -0.54 -1.75 8.96; Mo 0.00 0.04 -9.17; O -4.72 1.95 7.70; Al -2.99 -0.63 8.74; O -0.62 5.44 7.71; Mo 2.70 0.01 -9.10; Al 1.28 2.77 9.00; Mo -0.89 2.61 -9.13; Mo -2.74 0.02 -9.14; Mo 0.89 -2.54 -9.18; Al -1.19 3.83 8.74; Mo -1.81 -2.51 -9.13; Mo 1.79 2.62 -9.17; Al -3.30 2.11 9.01; Al -0.28 -4.51 8.72; Al 3.97 -1.13 8.96; O -1.49 -0.51 9.84; O 0.97 -1.41 9.85; O 0.79 1.27 9.92; Mo -3.66 2.63 -9.13; Mo 3.65 -2.54 -9.18; O 3.04 0.17 9.77; O -1.77 2.39 9.88; O -1.10 -3.25 9.80; Al -0.86 1.00 10.42; Mo -0.89 -5.13 -9.15; Mo 0.92 5.18 -9.19; O -3.84 0.62 9.88; O 3.41 -2.64 9.79; O 0.28 3.98 9.94; O 2.80 3.12 9.90; O 1.18 -4.35 9.85; Al 1.81 -2.82 10.41; Al 3.66 1.68 10.42; O 5.46 -0.81 9.89; Mo -1.83 1.36 -11.16; Mo -0.96 -1.24 -11.35; Mo 1.82 -1.23 -11.29; Mo 0.89 1.29 -11.40; Mo 3.63 1.30 -11.08; Al 0.90 5.53 10.44; Mo -0.04 -3.84 -11.36; Mo -0.01 3.88 -11.37; Mo -3.63 -1.33 -11.40; Mo 2.74 -3.80 -11.24; Mo -4.48 1.31 -11.27; Mo 4.57 -1.21 -11.34"}, "run_times": ["relaxations with the learned potential PET-MAD, which propose the guest's sites, 3 runs (128 to 150 atoms): 91 to 198 s each on 16 vCPUs (AMD EPYC, Intel Xeon).", "r²SCAN relaxation, 13 runs (128 to 151 atoms): 162 to 2,077 s each on 8 vCPUs (AMD EPYC, AMD EPYC 9755, Intel Xeon).", "r²SCAN single point, with a search for lower electronic states, in the DFT code, 2 runs (128 to 150 atoms): 38 to 55 s each on one H200.", "r²SCAN single point, with a search for lower electronic states, in the DFT code, 9 runs (128 to 151 atoms): 685 to 1,950 s each on 16 vCPUs (AMD EPYC, Intel Xeon).", "PBEsol stresses of the perfect crystal, for its lattice, in the DFT code (1 atoms): 5 s on 16 vCPUs (AMD EPYC).", "PBEsol single point, with a search for lower electronic states, in the DFT code, 2 runs (128 to 150 atoms): 306 to 325 s each on 16 vCPUs (Intel Xeon).", "PBEsol single point, with a search for lower electronic states, in the DFT code, 3 runs (128 to 150 atoms): 30 to 36 s each on one H200.", "RPBE stresses of the perfect crystal, for its lattice, in the DFT code (1 atoms): 4 s on 16 vCPUs (AMD EPYC).", "RPBE single point, with a search for lower electronic states, in the DFT code, 2 runs (128 to 150 atoms): 880 to 2,563 s each on 16 vCPUs (Intel Xeon).", "RPBE single point, with a search for lower electronic states, in the DFT code, 3 runs (128 to 150 atoms): 22 to 30 s each on one H200.", "r²SCAN relaxation (150 atoms): 20 s on one H200.", "r²SCAN relaxation, 5 runs (150 to 151 atoms): 270 to 644 s each on 16 vCPUs (AMD EPYC, Intel Xeon).", "r²SCAN single point, with a search for lower electronic states, in the DFT code, 2 runs (150 atoms): 55 to 63 s each on one H100.", "PBEsol single point, with a search for lower electronic states, in the DFT code, 2 runs (150 atoms): 30 to 36 s each on one H100.", "RPBE single point, with a search for lower electronic states, in the DFT code, 2 runs (150 atoms): 35 to 38 s each on one H100."]}